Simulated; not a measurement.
{"formula": "Y5ScN6", "space_group": "C2/m", "property": "vacancy", "of": {"defect": "Sc vacancy", "charge": 0}, "method": {"name": "r²SCAN supercell, relaxed in a fixed cell", "program": "dft", "known_error": "In 25 pure metals the vacancy's energy was 0.3 eV from the measured one on average and up to 1.1 eV off, and five vacancies other than O's in compounds with a gap were 0.2 to 1.1 eV too low; no alloy or metallic compound was checked, and of magnetic compounds only two oxides, whose O vacancies were 0.3 and 0.9 eV too high."}, "notes": ["It is in a supercell of 72 atoms that repeats every 10.3 Å.", "In the compound the chemical potential of Sc is at most its element's, and wherever it is lower, the vacancy costs less by as much.", "Only the neutral defect was calculated, though in a crystal with a gap a charged one may cost less."], "caution": "Some of these results are doubtful; see the notes after them.", "structure": {"cell": {"a": 5.923, "b": 10.26, "c": 5.92, "beta": 109.47}, "sites": [["Y", "2a", 0, 0, 0], ["Y", "4g", 0, 0.335, 0], ["Y", "4h", 0, 0.1669, 0.5], ["Sc", "2d", 0, 0.5, 0.5], ["N", "4i", 0.2568, 0, 0.7452], ["N", "8j", 0.2443, 0.3375, 0.7455]], "relaxed_in": "r²SCAN", "starting_structure": "a calculated one from the Alexandria database"}, "values": {"formation_energy_with_its_atom_put_in_its_element_eV": 8.78, "the_same_with_no_atom_moved_eV": 11.32, "element_as": "hcp Sc (space group P6_3/mmc, ferromagnetic in r²SCAN, unlike the real metal; the moments lower that metal by about 40 meV per Sc atom)", "change_of_net_moment_muB": null}, "ground_state": {"method": "r²SCAN", "program": "dft", "energy_above_hull_meV_per_atom": 35, "magnetic_order": "none"}, "notes_on_the_results": {"notes": ["Relaxing moves the nearest atoms: 6 N by 0.25 Å outwards.", "It has no moment in this cell, where both spins share an odd number of electrons equally, though a lone vacancy would have at least one unpaired. A state with 2.3 μB lies 0.11 eV lower in this cell. It was set aside, since it lies higher once each has its estimated correction for band filling. That estimate is rough for such a vacancy, so its moment is unsure. The crystal's gap in r²SCAN is 0.54 eV, and the vacancy leaves 3.0 holes in the valence band or near it. Electrons or holes crowd the band of so small a cell, and an estimate of that, 0.79 eV, has been taken off the energy. Even so, the vacancy's energy can lie 0.5 eV from a lone one's.", "Many real oxides, nitrides and halides trap a hole on one or two anions beside a cation's vacancy, and a functional without exact exchange tends to spread it. So such a vacancy's empty levels may lie much deeper in the gap, and nothing here shows that it is a shallow acceptor.", "A learned potential (PET-OMat) gave DFT its first guess, and found no other low minimum by pushing the atoms around this vacancy. Six further starting structures for DFT had a new bond between two of the vacancy's anions, or one anion moved into the empty site. Those gave no clearly lower form. Also relaxed: the same site from a starting structure with an anion in the empty site, 1.60 eV higher (its largest move is N's 2.53 Å, its shortest new contact is N–N at 1.28 Å and its highest filled level lies about 0.3 eV above the valence band); the same site from a starting structure with bonded anions, 1.64 eV higher (its largest move is N's 2.49 Å, its shortest new contact is N–N at 1.28 Å and its highest filled level lies about 0.4 eV above the valence band); the same site from a starting structure with bonded anions, 1.66 eV higher (its largest move is N's 2.55 Å, its shortest new contact is N–N at 1.28 Å and its highest filled level lies about 0.3 eV above the valence band); the same site from a starting structure with an anion in the empty site, 1.71 eV higher; the same site from a starting structure with bonded anions, 2.01 eV higher; the same site from a starting structure with bonded anions, 2.27 eV higher.", "The remaining notes are on the crystal's structure and ground state.", "At its size, the gap in r²SCAN is typically 20 to 40% too narrow, by our tests, and can be under half the real one."]}, "run_times": {"this_property": ["The learned potential PET-OMat, relaxations of a supercell with a vacancy (71 atoms, 1 defect position): 54 s on 16 vCPUs (AMD EPYC).", "r²SCAN relaxation in a fixed cell, 15 runs (12 k-points): from 23 s (71 atoms, 4 steps) to 2.5 min (71 atoms, spin-polarised, 13 steps) on 16 vCPUs (AMD EPYC), summing to 20 min.", "r²SCAN single point, 18 runs (71 atoms): from 13 s (12 k-points) to 3.5 min (12 k-points, spin-polarised) on 16 vCPUs (AMD EPYC), summing to 20 min.", "r²SCAN single point, 2 runs (12 atoms): 10 s (72 k-points) and 28 s (288 k-points) on 4 vCPUs (Intel Xeon Platinum 8488C).", "Together these used 11 vCPU-hours.", "Its runs, timed or not, include those on the perfect crystal, but not any shared ones behind its element's energy."]}}